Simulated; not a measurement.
{"formula": "CdSe", "space_group": "P6_3mc", "property": "point defect", "of": {"defect": "Y on Cd's site"}, "method": {"name": "HSE06 supercell at one k-point, with the atoms relaxed from where r²SCAN+rVV10 left them after a search in PBEsol, and corrected for its size, with r²SCAN+rVV10's changes of energy in a larger supercell of 96 atoms", "program": "VASP 6.6.1, with our DFT code for the band gap and the permittivities, and pydefect 0.10.1 for the correction", "known_error": "Twenty donors' levels were 0.13 eV from measured ones on average, but the eight deeper than 0.1 eV were 0.3 off and the worst 1.2; those tests had no larger supercell and no relaxation in the hybrid."}, "notes": ["Charges from +1 to −1 were calculated, in a supercell of 48 atoms whose images lie 11.1 Å apart. There, at one mean-value k-point, away from Γ, VASP relaxed nine defect structures with PBEsol, and then, with r²SCAN+rVV10, the best at each charge that the defect held. A relaxation stops, often at its first step in the second functional, once it is predicted to gain under 4 meV more in the first or 8 meV in the second, and that gain is counted. One that runs out of steps may have up to 50 meV left. The size correction (after Kumagai and Oba) uses a static permittivity of 9.4 to 9.9 by axis.", "A DX centre isn't ruled out, since the search has missed that deep state of charge −1 in other such donors. Only the nearest neighbours are listed, so longer bonds may be left out.", "A shallow level's depth isn't the hybrid's own, since the model takes its mass and permittivity from the study in r²SCAN."], "caution": "Some of these results are doubtful; see the notes after them.", "values": {"host_band_gap_eV": 1.58, "stable_charges": [1, 0], "transition_levels": [{"charges": "+1/0", "above_valence_band_eV": 1.57, "below_conduction_band_eV": 0.02, "kind": "shallow donor"}]}, "structure": {"cell": {"a": 4.317, "c": 7.042}, "sites": [["Cd", "2b", "1/3", "2/3", 0], ["Se", "2b", "1/3", "2/3", 0.3757]], "relaxed_in": "r²SCAN+rVV10", "starting_structure": "a measured one from the Crystallography Open Database"}, "ground_state": {"method": "r²SCAN+rVV10", "program": "our DFT code", "energy_above_hull_meV_per_atom": 0, "magnetic_order": "none"}, "notes_on_the_results": {"notes": ["VASP then relaxed the perfect cell and two of the defect's structures in HSE06, on the same lattice but without dispersion forces. The perfect cell's atoms hardly moved. The valence-band top is the perfect cell's highest level, moved by r²SCAN's step from its k-point to the true top, and the gap of 1.6 eV is HSE06's by our DFT code.", "With r²SCAN+rVV10, VASP also relaxed the states that are stable or nearly so in a larger supercell, of 96 atoms whose images lie 14.1 Å apart, and corrected them likewise. That changed their energies by 0.00 eV at +1. HSE06 wasn't run in that cell, and its energies at those charges are given the same changes.", "As the Fermi level rises through the gap, the defect's charge goes from +1 to 0. (+1/0) is shallow: no deeper state of its electron was found, and a hydrogen-like model with a calculated band mass of 0.11 free-electron masses binds it by roughly 0.017 eV. No negative state was found to be stable in the gap.", "Counting from the valence-band top, the study from r²SCAN+rVV10's energies, in the same gap, has (+1/0) shallow, about 0.017 eV from the conduction-band bottom by a hydrogen-like model.", "At a charge of +1, it has 4 Se at 2.72 Å, where Cd had 4 Se at 2.64 Å.", "In HSE06 some of the charge is in a band at a charge of 0, so that state is left out.", "The defect's own relaxation in HSE06 gained 0.00 eV at +1.", "These further numbers aren't settled. A state at a charge of 0 isn't counted, since some of the charge is in a band. If it is counted, then by HSE06's own states, at +1 and 0, (+1/0) lies 0.84 eV inside the conduction band. The energy of so spread an electron depends on the cell. At its one k-point, the perfect crystal's lowest empty level lies 1.11 eV above the conduction-band bottom, and the electron gains up to 0.10 eV by exchange with itself.", "The remaining notes are on the crystal's structure and ground state.", "At its size, the gap in r²SCAN+rVV10 is typically 20 to 40% too narrow, by our tests, and can be under half the real one."]}, "run_times": {"this_property": ["Our DFT code, r²SCAN single point, 2 runs (4 atoms): 6 s (108 k-points) and 7 s (486 k-points) on 4 vCPUs (AMD EPYC).", "Our DFT code, r²SCAN single point with band energies, 3 runs (4 atoms): from 5 s (108 k-points, bands at 3 k-points) to 8 s (108 k-points, bands at 64 k-points) on 4 vCPUs (AMD EPYC), summing to 20 s.", "Our DFT code, HSE06 single point (4 atoms, 196 k-points): 13 s on 16 vCPUs (AMD EPYC).", "Our DFT code, r²SCAN DFPT Γ-point phonons, permittivity and Born charges with their ground state (4 atoms, 245 k-points, 700-point k-mesh for the density and further k-points of its own for the field's response): 83 s on 4 vCPUs (AMD EPYC).", "pydefect, finite-size charge corrections, 10 runs: 2 to 3 s each on 4 vCPUs (AMD EPYC), summing to 23 s.", "Its runs, timed or not, include those on the perfect crystal, and the semilocal search for the defect's structures."]}}